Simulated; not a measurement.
{"material": "amorphous BeO on 4H-SiC", "family": "amorphous insulators on GaN and silicon carbide", "design": {"channel": "4H-SiC", "host": "Be", "guest": "Be", "share": 0.4, "nitrogen": 0}, "what": "one cell of amorphous BeO", "formula": "Be76O76", "method": "Quenched from the melt with the learned potential PET-MAD, which also gave the vibrations, and relaxed with its cell in r²SCAN (our DFT code). The gap with vibrations is from one snapshot, so its difference from the gap at rest is noisy. A gap is at Γ. It passes over one filled level for every 20 anions, and up to as many empty ones that are spread over fewer than ten atoms. The optical permittivity is from r²SCAN in VASP.", "check_against_measurements": {"summary": "Barriers for holes were compared with 18 photoemission values from three groups, mostly of simple oxides on GaN. A change of insulator within one group's values was 0.63 eV off, against 1.03 eV for predicting no change, but among the metal oxides alone it was hardly better than predicting no change. Barriers for electrons failed the same check (1.6 eV off, no better than no change), and oxynitrides, the interface's own dipole and the other properties are unchecked.", "properties": {"barrier for holes": {"bar": "missed, with an error in a change of 0.63 eV, where 0.5 was allowed and predicting no change gives 1.03", "least_change_taken_as_resolved": "0.65 eV"}}, "failed": {"barrier for electrons": "an error in a change of 1.63 eV, against a bar of 0.50 and 1.60 for predicting no change"}}, "known_limit": "Against 12 measured cases on GaN and SiC, ten of this method's conduction edges were within about 0.8 eV, as often high as low. MgO's was about 3 eV too low, and that of an oxide of Al and Ti 1.5 eV too high. So a change in the barrier for electrons between insulators was no better than predicting none.", "caveats": ["By our own rule, a cell is partly crystallised if its cations' strongest Bragg peak is over half a perfect crystal's. Glassy ones have 0.15 to 0.4 of it, and some lie between.", "The hybrid's gaps of these glasses can miss those of real films by about 2 eV either way. Silica's is 9.9 eV against a measured 8.9 (Afanas'ev and Stesmans, 2000), and MgO's barriers on GaN are 2.3 eV for holes and 0.1 for electrons, against a measured 1.2 and 2.8 (Supardan and colleagues, 2019)."], "quench_ps": 15.6, "partly_crystallised": false, "density_g_cm3": 2.342, "optical_permittivity_zz": 2.638, "gap_ev": {"r2scan": 5.386, "hse06": 6.551, "dielectric_dependent_pbe0": 8.58, "dielectric_dependent_pbe0_with_vibrations": 8.336}, "cations": {"Be": {"anions_around": 3.539, "median_bond_angstrom": 1.594}}, "largest_force_left_ev_angstrom": 0.048, "structure_from_learned_potential": {"lattice_angstrom": [[11.038, 0.0, 0.0], [0.0, 11.038, 0.0], [0.0, 0.0, 11.038]], "sites_fractional": [["Be", 0.0731, 0.5711, 0.8018], ["Be", 0.7716, 0.8853, 0.0154], ["Be", 0.873, 0.284, 0.0588], ["Be", 0.0605, 0.7004, 0.3291], ["O", 0.2565, 0.1357, 0.7444], ["Be", 0.9706, 0.4901, 0.9714], ["Be", 0.2387, 0.4983, 0.3815], ["Be", 0.3546, 0.8426, 0.8486], ["O", 0.8427, 0.817, 0.2448], ["Be", 0.6331, 0.5832, 0.4878], ["O", 0.0555, 0.6846, 0.1845], ["Be", 0.3158, 0.6102, 0.7492], ["O", 0.4263, 0.0251, 0.402], ["O", 0.3919, 0.26, 0.3052], ["Be", 0.8943, 0.9494, 0.234], ["Be", 0.91, 0.7322, 0.1437], ["O", 0.7389, 0.0975, 0.5233], ["O", 0.4921, 0.6323, 0.4358], ["O", 0.0373, 0.8411, 0.359], ["O", 0.7295, 0.9398, 0.8906], ["Be", 0.5574, 0.8924, 0.6737], ["O", 0.6467, 0.5203, 0.084], ["O", 0.7081, 0.6661, 0.5663], ["O", 0.1591, 0.0186, 0.3842], ["O", 0.1044, 0.8149, 0.9773], ["O", 0.4189, 0.5237, 0.6955], ["O", 0.926, 0.6508, 0.3801], ["Be", 0.0509, 0.111, 0.4015], ["Be", 0.163, 0.7521, 0.1072], ["Be", 0.0066, 0.7659, 0.6767], ["Be", 0.8201, 0.0053, 0.4454], ["O", 0.9044, 0.2495, 0.6134], ["O", 0.6883, 0.9214, 0.1203], ["O", 0.5394, 0.0038, 0.9709], ["O", 0.2951, 0.9619, 0.5727], ["O", 0.8547, 0.411, 0.9994], ["Be", 0.6746, 0.42, 0.3956], ["Be", 0.6574, 0.0627, 0.9184], ["O", 0.9846, 0.4602, 0.2849], ["Be", 0.9571, 0.2953, 0.7325], ["Be", 0.321, 0.8963, 0.1147], ["Be", 0.3249, 0.6178, 0.9685], ["O", 0.5619, 0.4083, 0.8695], ["O", 0.4391, 0.5458, 0.0249], ["Be", 0.4226, 0.7065, 0.5449], ["O", 0.24, 0.8911, 0.7713], ["Be", 0.2577, 0.2249, 0.6361], ["O", 0.3149, 0.9299, 0.9702], ["Be", 0.1736, 0.3991, 0.7884], ["Be", 0.5231, 0.2956, 0.2442], ["O", 0.4953, 0.8568, 0.8004], ["O", 0.7129, 0.555, 0.3374], ["O", 0.9804, 0.6095, 0.9], ["Be", 0.9628, 0.071, 0.8143], ["Be", 0.8445, 0.5728, 0.2911], ["O", 0.2799, 0.6741, 0.0872], ["Be", 0.5094, 0.721, 0.8575], ["Be", 0.5405, 0.4431, 0.0074], ["O", 0.7007, 0.8429, 0.6861], ["Be", 0.4846, 0.9397, 0.3034], ["O", 0.8205, 0.8638, 0.471], ["Be", 0.1728, 0.9185, 0.9045], ["O", 0.4878, 0.8245, 0.565], ["O", 0.5931, 0.8496, 0.3299], ["Be", 0.2678, 0.2022, 0.8659], ["Be", 0.0565, 0.3391, 0.3034], ["O", 0.0772, 0.4662, 0.0604], ["O", 0.0523, 0.6277, 0.6611], ["O", 0.9277, 0.8066, 0.7806], ["Be", 0.3918, 0.268, 0.0515], ["O", 0.2848, 0.3388, 0.1035], ["Be", 0.052, 0.1982, 0.9387], ["Be", 0.7107, 0.8855, 0.2548], ["O", 0.2706, 0.1904, 0.5039], ["O", 0.7678, 0.3132, 0.4159], ["O", 0.5635, 0.769, 0.9925], ["Be", 0.2762, 0.0099, 0.7019], ["O", 0.4438, 0.9272, 0.171], ["O", 0.5271, 0.0263, 0.6387], ["Be", 0.867, 0.1114, 0.6037], ["Be", 0.3, 0.2983, 0.4182], ["Be", 0.0103, 0.1407, 0.1773], ["Be", 0.9723, 0.7526, 0.91], ["Be", 0.3007, 0.3681, 0.2381], ["Be", 0.2337, 0.8398, 0.6301], ["Be", 0.6081, 0.1337, 0.6069], ["O", 0.2087, 0.8695, 0.1857], ["O", 0.1898, 0.3645, 0.3382], ["O", 0.0956, 0.8265, 0.5805], ["O", 0.549, 0.22, 0.4953], ["Be", 0.0178, 0.9254, 0.0265], ["Be", 0.8933, 0.7888, 0.378], ["Be", 0.612, 0.5336, 0.2309], ["Be", 0.4818, 0.1619, 0.3807], ["Be", 0.0572, 0.9247, 0.4761], ["O", 0.2109, 0.5379, 0.8246], ["Be", 0.0185, 0.5411, 0.1664], ["Be", 0.4442, 0.9605, 0.5406], ["O", 0.2519, 0.3554, 0.6779], ["O", 0.2855, 0.6993, 0.609], ["Be", 0.1717, 0.3705, 0.0309], ["Be", 0.5886, 0.8856, 0.9004], ["O", 0.6003, 0.6347, 0.7921], ["O", 0.7969, 0.029, 0.2973], ["O", 0.9621, 0.207, 0.8353], ["O", 0.5179, 0.6519, 0.2073], ["O", 0.9999, 0.2216, 0.0676], ["O", 0.0063, 0.9961, 0.1646], ["O", 0.624, 0.2562, 0.6909], ["Be", 0.0002, 0.4973, 0.6344], ["O", 0.1692, 0.2962, 0.9047], ["Be", 0.4059, 0.0395, 0.9653], ["Be", 0.5387, 0.7203, 0.3281], ["Be", 0.8704, 0.3364, 0.5104], ["Be", 0.1234, 0.9272, 0.2754], ["Be", 0.3758, 0.5969, 0.1614], ["O", 0.7639, 0.221, 0.1259], ["O", 0.5259, 0.3041, 0.0913], ["O", 0.8622, 0.5944, 0.1456], ["O", 0.0266, 0.4211, 0.7489], ["Be", 0.6496, 0.2436, 0.0477], ["O", 0.6169, 0.4513, 0.5277], ["O", 0.6648, 0.1976, 0.9178], ["Be", 0.5321, 0.5118, 0.7787], ["O", 0.9522, 0.452, 0.5169], ["O", 0.0201, 0.2032, 0.3022], ["O", 0.6058, 0.1736, 0.292], ["Be", 0.1503, 0.6738, 0.555], ["O", 0.8952, 0.8212, 0.0233], ["Be", 0.5525, 0.6432, 0.0668], ["Be", 0.7287, 0.1389, 0.2336], ["Be", 0.5901, 0.3281, 0.5778], ["O", 0.877, 0.025, 0.7178], ["O", 0.3475, 0.4348, 0.4759], ["Be", 0.5528, 0.9037, 0.0848], ["O", 0.9635, 0.0425, 0.4873], ["Be", 0.7354, 0.8011, 0.5532], ["O", 0.5536, 0.4219, 0.3031], ["O", 0.1406, 0.6033, 0.424], ["Be", 0.2806, 0.0535, 0.4558], ["Be", 0.8157, 0.9038, 0.7607], ["Be", 0.4436, 0.4967, 0.3798], ["Be", 0.9991, 0.5313, 0.4125], ["Be", 0.6826, 0.1998, 0.4317], ["Be", 0.6729, 0.6984, 0.6957], ["O", 0.3376, 0.5128, 0.2721], ["O", 0.3649, 0.6974, 0.8569], ["O", 0.3667, 0.1702, 0.9565], ["Be", 0.6185, 0.289, 0.8224], ["Be", 0.7832, 0.5091, 0.0663], ["O", 0.0606, 0.0245, 0.9182], ["Be", 0.3452, 0.4375, 0.6165]]}, "structure_after_r2scan": {"lattice_angstrom": [[10.939, 0.142, 0.125], [0.142, 10.97, 0.087], [0.125, 0.087, 11.237]], "sites_fractional": [["Be", 0.0641, 0.5694, 0.7939], ["Be", 0.7687, 0.8845, 0.0146], ["Be", 0.8775, 0.2866, 0.0548], ["Be", 0.0599, 0.7006, 0.327], ["O", 0.2624, 0.1336, 0.7451], ["Be", 0.9752, 0.4949, 0.9733], ["Be", 0.2371, 0.5008, 0.3816], ["Be", 0.3565, 0.8361, 0.8466], ["O", 0.8444, 0.8217, 0.2431], ["Be", 0.6335, 0.5836, 0.4895], ["O", 0.0599, 0.686, 0.1846], ["Be", 0.3187, 0.5854, 0.7757], ["O", 0.4292, 0.0265, 0.4057], ["O", 0.3915, 0.2627, 0.3085], ["Be", 0.8922, 0.9557, 0.2284], ["Be", 0.91, 0.7352, 0.1427], ["O", 0.7355, 0.098, 0.5265], ["O", 0.4948, 0.6338, 0.4338], ["O", 0.0392, 0.8422, 0.3607], ["O", 0.7263, 0.9347, 0.8902], ["Be", 0.5593, 0.8896, 0.6773], ["O", 0.6504, 0.5132, 0.088], ["O", 0.7123, 0.6653, 0.5604], ["O", 0.1637, 0.0179, 0.388], ["O", 0.1053, 0.8148, 0.9797], ["O", 0.4157, 0.5113, 0.7011], ["O", 0.9237, 0.6526, 0.375], ["Be", 0.0511, 0.1116, 0.3966], ["Be", 0.1603, 0.7623, 0.1095], ["Be", 0.0068, 0.768, 0.6772], ["Be", 0.8196, 0.0091, 0.445], ["O", 0.8944, 0.2522, 0.6172], ["O", 0.6879, 0.9292, 0.1212], ["O", 0.5344, 0.9995, 0.9727], ["O", 0.2962, 0.964, 0.5744], ["O", 0.8601, 0.4149, 0.9986], ["Be", 0.6766, 0.419, 0.395], ["Be", 0.6525, 0.0578, 0.9138], ["O", 0.9825, 0.4625, 0.284], ["Be", 0.9468, 0.2971, 0.7332], ["Be", 0.324, 0.871, 0.1136], ["Be", 0.3468, 0.6371, 0.9887], ["O", 0.5588, 0.4068, 0.877], ["O", 0.4392, 0.5442, 0.0404], ["Be", 0.4228, 0.7131, 0.5375], ["O", 0.2423, 0.8848, 0.7695], ["Be", 0.2559, 0.2225, 0.6358], ["O", 0.315, 0.9226, 0.9662], ["Be", 0.1652, 0.3949, 0.7843], ["Be", 0.5233, 0.2964, 0.2457], ["O", 0.4983, 0.8508, 0.8038], ["O", 0.7166, 0.5509, 0.3337], ["O", 0.9776, 0.6108, 0.8968], ["Be", 0.9587, 0.0721, 0.8133], ["Be", 0.8499, 0.5678, 0.2885], ["O", 0.3029, 0.7076, 0.0985], ["Be", 0.5199, 0.7104, 0.8533], ["Be", 0.5406, 0.4395, 0.0139], ["O", 0.7051, 0.8385, 0.6856], ["Be", 0.4812, 0.9401, 0.3061], ["O", 0.8194, 0.8666, 0.4686], ["Be", 0.1734, 0.9159, 0.9025], ["O", 0.4953, 0.8239, 0.5674], ["O", 0.5936, 0.8501, 0.3279], ["Be", 0.2707, 0.2017, 0.863], ["Be", 0.0566, 0.3395, 0.3015], ["O", 0.0814, 0.471, 0.0604], ["O", 0.0488, 0.628, 0.6542], ["O", 0.9315, 0.8093, 0.7836], ["Be", 0.3892, 0.2635, 0.0532], ["O", 0.2787, 0.3316, 0.1075], ["Be", 0.0517, 0.1963, 0.9325], ["Be", 0.7109, 0.8889, 0.2542], ["O", 0.2674, 0.1918, 0.5048], ["O", 0.7711, 0.3101, 0.4138], ["O", 0.5773, 0.7483, 0.9812], ["Be", 0.2799, 0.0062, 0.7035], ["O", 0.4379, 0.9307, 0.1756], ["O", 0.5238, 0.0251, 0.6426], ["Be", 0.8611, 0.1135, 0.6058], ["Be", 0.2974, 0.3009, 0.4204], ["Be", 0.0129, 0.143, 0.1697], ["Be", 0.9716, 0.7531, 0.9105], ["Be", 0.2983, 0.3668, 0.2381], ["Be", 0.2331, 0.8406, 0.6239], ["Be", 0.6012, 0.1343, 0.6088], ["O", 0.2023, 0.8803, 0.183], ["O", 0.1878, 0.368, 0.3408], ["O", 0.0913, 0.8331, 0.5822], ["O", 0.5465, 0.2229, 0.497], ["Be", 0.0146, 0.9306, 0.0235], ["Be", 0.8912, 0.7913, 0.3751], ["Be", 0.6173, 0.5295, 0.2324], ["Be", 0.4824, 0.1643, 0.3842], ["Be", 0.0506, 0.9252, 0.479], ["O", 0.1994, 0.531, 0.8173], ["Be", 0.0211, 0.5433, 0.1649], ["Be", 0.4471, 0.9603, 0.5437], ["O", 0.245, 0.3536, 0.6737], ["O", 0.2857, 0.7084, 0.584], ["Be", 0.164, 0.3598, 0.0326], ["Be", 0.5864, 0.8738, 0.9086], ["O", 0.6032, 0.6234, 0.7786], ["O", 0.7968, 0.0335, 0.2994], ["O", 0.955, 0.2087, 0.8366], ["O", 0.5252, 0.6529, 0.2092], ["O", 0.0102, 0.2297, 0.063], ["O", 0.9908, 0.0048, 0.1474], ["O", 0.6096, 0.257, 0.6943], ["Be", 0.9972, 0.4971, 0.6294], ["O", 0.1672, 0.2944, 0.9009], ["Be", 0.398, 0.0347, 0.9651], ["Be", 0.5465, 0.7191, 0.3271], ["Be", 0.8675, 0.3376, 0.5112], ["Be", 0.1387, 0.9211, 0.2918], ["Be", 0.3861, 0.6039, 0.1721], ["O", 0.7668, 0.2223, 0.122], ["O", 0.524, 0.3002, 0.0939], ["O", 0.8649, 0.597, 0.1441], ["O", 0.0167, 0.421, 0.7444], ["Be", 0.6507, 0.2401, 0.0461], ["O", 0.6197, 0.4502, 0.5267], ["O", 0.662, 0.1927, 0.9185], ["Be", 0.534, 0.5027, 0.7761], ["O", 0.9513, 0.4515, 0.5143], ["O", 0.0247, 0.2025, 0.2942], ["O", 0.6071, 0.1764, 0.2945], ["Be", 0.1514, 0.6754, 0.5482], ["O", 0.8931, 0.8198, 0.0226], ["Be", 0.5631, 0.6395, 0.07], ["Be", 0.7329, 0.1464, 0.2354], ["Be", 0.5842, 0.3296, 0.5797], ["O", 0.8739, 0.027, 0.7189], ["O", 0.345, 0.4379, 0.4765], ["Be", 0.5522, 0.9401, 0.0982], ["O", 0.9612, 0.047, 0.4843], ["Be", 0.7354, 0.8022, 0.5517], ["O", 0.5547, 0.4212, 0.3052], ["O", 0.1371, 0.6043, 0.4215], ["Be", 0.2812, 0.0553, 0.4596], ["Be", 0.8157, 0.9025, 0.7617], ["Be", 0.443, 0.4979, 0.3802], ["Be", 0.9983, 0.5325, 0.4115], ["Be", 0.6829, 0.2003, 0.434], ["Be", 0.679, 0.6925, 0.6896], ["O", 0.3369, 0.5165, 0.2729], ["O", 0.3689, 0.6862, 0.8617], ["O", 0.3654, 0.1689, 0.9569], ["Be", 0.6109, 0.2853, 0.8253], ["Be", 0.788, 0.5112, 0.0675], ["O", 0.0597, 0.0252, 0.9126], ["Be", 0.339, 0.438, 0.6157]]}, "run_times": ["r²SCAN and HSE06 on the channel's crystal in our DFT code (8 atoms): 8 s on 16 vCPUs (Intel Xeon).", "melt, quench and vibrations of the glass with PET-MAD, 6 runs (152 atoms): 3,662 to 5,825 s each on 4 vCPUs (AMD EPYC).", "r²SCAN relaxation of the glass in our DFT code, 6 runs (152 atoms): 61 to 230 s each on 16 vCPUs (AMD EPYC, Intel Xeon).", "levels of the glass in our DFT code, once with HSE06 and twice with dielectric-dependent PBE0, 6 runs (152 atoms): 126 to 235 s each on 16 vCPUs (AMD EPYC, Intel Xeon).", "melt and quench of the insulator on the channel with PET-MAD, 10 runs (322 atoms): 1,888 to 2,488 s each on 16 vCPUs (AMD EPYC).", "r²SCAN relaxation of the stack in our DFT code, 10 runs (418 atoms): 136 to 324 s each on 16 vCPUs (AMD EPYC)."]}